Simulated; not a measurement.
{"formula": "NaNb10O18", "space_group": "P2_1/c", "property": "magnetic ground state among collinear orders", "method": {"name": "r²SCAN", "program": "dft", "known_error": "On insulators without a U in our tests, it told rightly whether a magnet has a net moment or is an antiferromagnet in 124 of 135, missed measured ordered moments by 0.4 μB on average, and gave an order to 9 of 22 that really have none. Its competing phases and elements may have used any of our builds. Put on one zero, their energies agreed within 0.13 meV per atom in nine of ten, but about one magnetic run in fifty ended in another state."}, "notes": ["The moments are spins alone, and a site's is that within a sphere whose radius is about 0.4 of its atom's shortest bond.", "A label such as Nb5 counts that element's sites, in the structure's order."], "caution": "Some of these results are doubtful; see the notes after them.", "values": {"magnetic_order": "ferromagnetic", "kind_of_order_is_decided_in_this_method": false, "net_moment_μB_per_formula_unit": 1.0, "magnetisation_T": 0.033, "site_moments_μB": {"Nb5": 0.19, "O8": 0.04}, "list_of_orders": [{"order": "parallel spins", "energy_meV_per_magnetic_atom": 0}, {"order": "spins opposed in none of the Nb5–Nb5 pairs at 5.63 Å and all at 7.19 Å", "energy_meV_per_magnetic_atom": 0.0}, {"order": "spins opposed in half of the Nb5–Nb5 pairs at 5.63 Å and none at 7.19 Å", "energy_meV_per_magnetic_atom": 0.4}, {"order": "spins opposed in half of the Nb5–Nb5 pairs at 5.63 Å and all at 7.19 Å", "energy_meV_per_magnetic_atom": 0.4}]}, "structure": {"cell": {"a": 7.851, "b": 9.34, "c": 10.313, "beta": 110.56}, "sites": [["Na", "2a", 0, 0, 0], ["Nb", "4e", 0.0038, 0.1157, 0.6688], ["Nb", "4e", 0.1795, 0.6299, 0.1223], ["Nb", "4e", 0.1967, 0.127, 0.4824], ["Nb", "4e", 0.3953, 0.1133, 0.2713], ["Nb", "4e", 0.3974, 0.6288, 0.4397], ["O", "4e", 0.0097, 0.2385, 0.8499], ["O", "4e", 0.1973, 0.7473, 0.4607], ["O", "4e", 0.2, 0.0066, 0.3027], ["O", "4e", 0.201, 0.5132, 0.304], ["O", "4e", 0.2034, 0.2475, 0.1473], ["O", "4e", 0.3934, 0.0089, 0.0986], ["O", "4e", 0.4007, 0.5039, 0.1081], ["O", "4e", 0.4123, 0.7337, 0.2746], ["O", "4e", 0.4173, 0.2442, 0.4313]], "relaxed_in": "r²SCAN", "starting_structure": "a calculated one from the Materials Project"}, "ground_state": {"method": "r²SCAN", "program": "dft", "energy_above_hull_meV_per_atom": 9}, "notes_on_the_results": {"notes": ["By their coarse meshes of k-points, the list's energies can be several meV off.", "The magnetic order is undecided, since the lowest states are too close to rank with confidence. One of them has opposed spins and no net moment, and the values are for another.", "This is the lowest state found from 15 collinear starts. The list's distances and energies, per magnetic atom, are from rougher runs with fewer k-points, on the structure relaxed from parallel spins. With the full k-points, and relaxed only where that promised a gain, the best other state lies 0.1 meV per magnetic atom higher. The list leaves out further states, from +0.6 up. The atoms that count as magnetic here are 1/5 of the Nb.", "In r²SCAN, a gap as narrow as this crystal's is often half the real one, or less."]}}